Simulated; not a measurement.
{"formula": "AgBiZnF6", "space_group": "P-31c", "property": "band gap under pressure", "method": {"name": "r²SCAN, from cells of slightly less and more volume with the shape and atoms relaxed, at 0 K", "program": "dft", "known_error": "In our tests of r²SCAN on nine mostly stiff crystals without moments, the gap's dE/d ln V was on average 1.0 eV from the measured one and its dE/dP 7 meV per GPa, though a soft crystal's error per GPa can be many times that."}, "notes": ["The slopes leave out spin–orbit coupling, which can change them.", "The remaining notes are on the crystal's structure and ground state.", "r²SCAN puts Cu's and Ag's filled d levels too high, so such a compound's gap is typically 1 to 2 eV too narrow, and can close.", "With spin–orbit coupling a gap in r²SCAN is usually too narrow, so it needn't be nearer the real one than the gap without."], "structure": {"cell": {"a": 5.835, "c": 9.334}, "sites": [["Ag", "2b", 0, 0, 0], ["Bi", "2c", "1/3", "2/3", 0.25], ["Zn", "2d", "2/3", "1/3", 0.25], ["F", "12i", 0.0307, 0.3795, 0.6336]], "relaxed_in": "r²SCAN", "starting_structure": "a calculated one from the Alexandria database"}, "values": {"gap_slope_with_pressure_meV_per_GPa": -79.9, "gap_slope_with_log_volume_eV": 2.71, "least_direct_gap_slope_with_log_volume_eV": 2.71, "hydrostatic_bulk_modulus_GPa": 33.9}, "ground_state": {"method": "r²SCAN", "program": "dft", "energy_above_hull_meV_per_atom": 95, "band_gap_eV": 3.19, "band_gap_with_spin_orbit_eV": 2.73, "magnetic_order": "none"}, "notes_on_the_results": {"notes": ["With 2% less and more volume (steps of 0.02 in ln V), and the shape and atoms relaxed, the pressure changes by +0.71 and −0.65 GPa, which is a bulk modulus of 33.9 GPa. Each 1% of volume changes a by −0.03% and c by 1.06%.", "The r²SCAN gap changes by −53 meV when squeezed and by +56 meV when stretched, so dE/d ln V is 2.71 eV and dE/dP is −79.9 meV per GPa.", "The gap stays direct, so the least direct gap has nearly the same slope."]}, "run_times": {"this_property": ["r²SCAN relaxation in a fixed cell, 5 runs (18 atoms, 196 k-points): from 8 s (1 step) to 23 s (5 steps) on 16 vCPUs (AMD EPYC), summing to 67 s.", "r²SCAN single point with band energies, 3 runs (18 atoms, 48 k-points): from 14 s (bands at 30 k-points) to 15 s (bands at 32 k-points) on 4 vCPUs (AMD EPYC), summing to 43 s.", "Together these used 21 vCPU-minutes."]}}